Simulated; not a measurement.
{"fragment": "CH3CH(CH3)CH3", "formula": "C4H10", "face": "Ni₂Al₃(10-11)", "about": "Part of a network of reactions for the thermal atomic layer deposition of Ni2Al3 on itself. The slab was cut from the crystal at rev-vdW-DF2's lattice (a = 4.023, c = 4.895 Å), and is 8.5 Å thick, with its lowest 56% of atoms held and Al outermost. In rev-vdW-DF2 it had the lowest surface energy of 27 endings of 9 low-index faces that aren't polar, each in its smallest cell, at chemical potentials midway between those of the film's equilibria with its two neighbouring solids. In rev-vdW-DF2's tests of this slab with Cl, CO and an adatom, a finer k-mesh than the energies' moved an energy of adsorption by up to 0.01 eV (0.9%), a wider cell (where the site was the same) by 0.01 eV (0.9%), and more held layers by 0.04 eV (2.9%), where the percentages are of those energies' mean size.", "method": "Plane-wave PAW DFT. rev-vdW-DF2 made the structures and vibrations, from starts that learned potentials proposed, and r²SCAN+rVV10, optB88-vdW and RPBE are single points on those structures. optB88-vdW is close kin to rev-vdW-DF2, so their agreement shows little, and RPBE has no dispersion, so it binds large fragments too weakly. A star marks what is adsorbed. Each fragment is alone in its cell on a clean face, where a film that grows is crowded and rough. Energies are electronic, with no zero-point energy unless they say so. The slab is Al60Ni30, with its lowest 50 atoms held, in a cell of 1.21 nm² by 27.5 Å, with a dipole correction. Its k-mesh is 2×2 shifted for structures and 3×3 for energies, which are extrapolated from a Gaussian smearing of 0.2 eV. Each energy had a search for lower electronic states. rev-vdW-DF2's also tested for a magnet, and the other methods have spin only where it found one. Free molecules and solids were relaxed in rev-vdW-DF2 too, in cells and meshes of their own, and each method has one cutoff for them and the slab. Atoms count as bonded within 1.22 times the sum of their covalent radii plus 0.1 Å, and hollows of different stacking aren't told apart. Wavenumbers are with the slab held still, so by the reduced mass the stretch of a bond to one of its atoms is too low, by up to about half where that atom is much the lighter.", "search": "The learned potential PET-MAD relaxed 112 starts, which were made by docking it at random sites. It then tried 64 changes to the lowest. Another learned potential relaxed 144 more starts. DFT relaxed 5 of the proposed structures.", "known_errors": ["Against 9 binding energies of H, O and small molecules on Ru, Rh and Ir, derived from measurements, the mean absolute error was 0.33 eV (29% of the mean size) in rev-vdW-DF2, 0.49 (43%) in r²SCAN+rVV10, 0.33 (29%) in optB88-vdW and 0.29 (25%) in RPBE. In rev-vdW-DF2, all of them were too strong. RPBE's error is mostly that of NH₃ and two alkanes, which it binds too weakly or not at all. In rev-vdW-DF2, 7 differences between them of over 0.2 eV (0.61 on average) were 25% off, and 100% had the right sign. So rev-vdW-DF2 missed our pass mark (0.2 eV and 25%, with differences under 50% off and 85% right in sign). Trends between faces are barely tested. No measured case had a halogen, a precursor or a large ligand, or was on Mo or a compound.", "A random 75 early fragments were searched again, about three times as hard and from another seed. In rev-vdW-DF2 that found a state over 0.1 eV lower (3% of a mean formation energy) in 6 of them, by at most 0.8 eV. The larger ones among them had had about 50 to 65 starts on PET-MAD, where later ones have 112."], "adsorption_energy_eV": {"reaction": "CH3CH(CH3)CH3(g) → CH3CH(CH3)CH3*", "rev-vdW-DF2": -0.4, "r²SCAN+rVV10": -0.4, "optB88-vdW": -0.47, "RPBE": 0.14, "range": "0.61 eV, 173% of their mean size (0.07 eV without RPBE)", "signs": "differ, but only by RPBE's"}, "formation_energy_eV": {"reaction": "4 CH4(g) → CH3CH(CH3)CH3* + 3 H2(g)", "rev-vdW-DF2": 1.5, "r²SCAN+rVV10": 1.76, "optB88-vdW": 1.43, "RPBE": 2.51, "range": "1.08 eV, 60% of their mean size (0.33 eV without RPBE)", "signs": "agree"}, "desorption": {"about": "Whole, by detailed balance with an ideal gas, assuming that every collision sticks with no barrier, on 15 sites a nm². It may react sooner. The adsorbate's atoms vibrate harmonically on a rigid slab, with imaginary modes and those under 50 cm⁻¹ raised to that, which understates the entropy of what is loosely bound.", "°C": [200, 300, 400], "rev-vdW-DF2_zero_point_change_on_adsorbing_eV": -0.01, "free_energy_of_adsorption_at_10_Pa_eV": {"rev-vdW-DF2": [0.69, 0.9, 1.12], "r²SCAN+rVV10": [0.69, 0.9, 1.12], "optB88-vdW": [0.61, 0.83, 1.04]}, "log10_rate_constant_per_s": {"rev-vdW-DF2": [11.3, 11.9, 12.3], "r²SCAN+rVV10": [11.3, 11.9, 12.3], "optB88-vdW": [10.5, 11.2, 11.7], "range": [0.8, 0.7, 0.6]}, "unbound_at_this_structure_or_too_weakly_bound_for_a_rate_in": ["RPBE"]}, "in_rev-vdW-DF2": {"bonded": "no bond to the slab", "bonds_to_the_slab_Å": "none, and the nearest contact is 2.26 Å", "own_bonds_Å": {"C1–C5": 1.53, "C5–C7": 1.53, "C5–C11": 1.53}, "bader_charge_e": -0.09, "bader_charges_e": {"C1": 0.02, "C5": 0.08, "C7": 0.02, "C11": 0.02}, "work_function_eV": {"clean": 3.87, "with_it": 3.64}, "largest_move_of_a_slab_atom_Å": 0.02, "wavenumbers_cm-1": "21 31 46 68 71 78 216 256 258 359 361 434 786 882 883 929 953 954 1145 1147 1168 1263 1264 1346 1348 1376 1422 1427 1429 1447 1448 1457 2664 2917 2921 2928 2978 2985 2987 2988 2992 2997", "structure_Å": "C1 0.00 0.00 3.65; H2 0.36 0.94 3.19; H3 0.09 0.10 4.74; H4 0.67 -0.81 3.33; C5 -1.45 -0.29 3.26; H6 -1.47 -0.39 2.14; C7 -2.38 0.86 3.62; H8 -2.41 1.00 4.71; H9 -2.05 1.80 3.16; H10 -3.41 0.66 3.28; C11 -1.93 -1.62 3.83; H12 -1.93 -1.59 4.93; H13 -1.28 -2.46 3.52; H14 -2.96 -1.85 3.50"}, "run_times": ["a search for a fragment's poses with the learned potential PET-MAD (104 atoms): 606 s on 16 vCPUs (AMD EPYC).", "relaxations with a learned potential, and not DFT (104 atoms): 23 s on one shared H100.", "rev-vdW-DF2 relaxation of a slab, 6 runs (90 to 104 atoms): 31 to 773 s each on 16 vCPUs (AMD EPYC, Intel Xeon).", "rev-vdW-DF2 single point on a slab, with a search for lower electronic states, 3 runs (90 to 104 atoms): 22 to 587 s each on 16 vCPUs (AMD EPYC, Intel Xeon).", "r²SCAN+rVV10 single point on a slab, with a search for lower electronic states, 2 runs (90 to 104 atoms): 209 to 526 s each on 16 vCPUs (Intel Xeon).", "optB88-vdW single point on a slab, with a search for lower electronic states, 2 runs (90 to 104 atoms): 123 to 321 s each on 16 vCPUs (Intel Xeon).", "RPBE single point on a slab, with a search for lower electronic states, 2 runs (90 to 104 atoms): 141 to 205 s each on 16 vCPUs (Intel Xeon).", "rev-vdW-DF2 force constants of an adsorbate by finite differences in the DFT code, 3 runs (104 atoms): 455 to 1,488 s each on 16 vCPUs (AMD EPYC, Intel Xeon)."]}